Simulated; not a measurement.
{"formula": "SrTiN2", "space_group": "P4/nmm", "property": "point defect", "of": {"defect": "O on N's site", "site": ["N", "2c", 0.25, 0.25, 0.6765]}, "method": {"name": "r²SCAN supercell at one k-point, searched from several starting structures in PBEsol, corrected for its size, and set against HSE06's band edges", "program": "VASP 6.6.1, with our DFT code for the band edges and the permittivity, and pydefect 0.10.1 for the correction", "known_error": "Twenty donors' levels were 0.15 eV from measured ones on average, but the seven deeper than 0.1 eV were 0.4 off and the worst 1.4; formation energies were 0.5 eV off for Schottky and Frenkel pairs, nearly all in halides, and a like calculation of neutral oxygen vacancies was 0.8 eV off."}, "notes": ["Only the nearest neighbours are listed, so longer bonds may be left out.", "The remaining notes are on the crystal's structure and ground state.", "The gap in r²SCAN is typically 20 to 30% too narrow, by our tests."], "caution": "Some of these results are doubtful; see the notes after them.", "structure": {"origin_choice": 2, "cell": {"a": 3.879, "c": 7.706}, "sites": [["Sr", "2c", 0.25, 0.25, 0.3382], ["Ti", "2c", 0.25, 0.25, 0.9133], ["N", "2a", 0.75, 0.25, 0], ["N", "2c", 0.25, 0.25, 0.6765]], "relaxed_in": "r²SCAN", "starting_structure": "a calculated one from the Materials Project"}, "values": {"host_band_gap_eV": 1.96, "stable_charges": [1, 0], "further_charges_may_be_stable": true, "transition_levels": [{"charges": "+1/0", "above_valence_band_eV": 1.95, "below_conduction_band_eV": 0.01, "kind": "shallow donor"}], "formation_energy_with_fermi_level_at_valence_band_top_eV": {"+1": -1.55, "0": 0.4}, "formation_energy_with_fermi_level_in_mid_gap_eV": -0.57, "growth_for_these_energies": {"favours_the_defect": "most", "chemical_potentials_from_elements_at_0_K_eV": {"O": -4.43, "N": -1.03}, "in_equilibrium_with": ["solid TiN from the Materials Project", "solid SrO from the Materials Project"]}}, "ground_state": {"method": "r²SCAN", "program": "our DFT code", "energy_above_hull_meV_per_atom": 0, "magnetic_order": "none"}, "notes_on_the_results": {"notes": ["Charges from +1 to −1 were calculated, in a supercell of 64 atoms whose images lie 10.9 Å apart. There, at one mean-value k-point, away from Γ, VASP relaxed ten defect structures with PBEsol, and then, with r²SCAN, the best at each charge that the defect held. A relaxation stops, often at its first step in the second functional, once it is predicted to gain under 4 meV more in the first or 8 meV in the second, and that gain is counted. One that runs out of steps may have up to 50 meV left. The size correction (after Kumagai and Oba) uses a static permittivity of 19 to 28 by axis. Of two sites it is on the one that is lowest at a charge of +1, by 0.64 eV in PBEsol. Its other charges were started only there, and on another site its levels may differ.", "Aligned by the mean electrostatic potential, HSE06's valence-band top lies 0.46 eV below r²SCAN's, and its conduction-band bottom 0.32 eV above r²SCAN's, whose gap is 1.17 eV with the supercell's settings. Unless it is said below, a deep level stays put while those edges move, so its depth changes by that edge's shift.", "The level (+1/0) is shallow: no deeper state of its electron was found by a search that began in PBEsol, and a hydrogen-like model with a calculated band mass of 0.32 free-electron masses binds it by under 0.01 eV.", "At a charge of +1, it has 1 Ti at 1.87 Å and 1 Sr at 2.59 Å, where N had 1 Ti at 1.82 Å and 1 Sr at 2.61 Å.", "At a charge of −1 the extra electrons spread widely from each of the search's usual starting structures that settled in PBEsol, whose conduction band lies too low. So three distorted starting structures were relaxed again at a k-point where that band lies 0.54 eV higher. None gave a settled structure with those electrons localised in the gap. A DX centre isn't ruled out.", "N₂ and O₂ are taken as no richer than at 1000 K and 1 bar, and all else is at 0 K. With the Fermi level less than 1.55 eV above the valence-band top its energy is below zero, so it would form until it had pushed the Fermi level back."]}, "run_times": {"this_property": ["Our DFT code, r²SCAN single point (8 atoms, 72 k-points): 4 s on 4 vCPUs (AMD EPYC).", "Our DFT code, HSE06 single point with band energies (8 atoms, 128 k-points, bands at 4 k-points): 36 s on 16 vCPUs (Intel Xeon).", "Our DFT code, r²SCAN single point with band energies (8 atoms, 216 k-points, bands at 4 k-points): 6 s on 4 vCPUs (Intel Xeon 6975P-C).", "Our DFT code, r²SCAN DFPT Γ-point phonons, permittivity and Born charges with their ground state (8 atoms, 192 k-points, further k-points of its own for the field's response): 53 s on 4 vCPUs (Intel Xeon 6975P-C).", "pydefect, finite-size charge corrections, 9 runs: 2 s each on 4 vCPUs, summing to 18 s.", "Its runs, timed or not, include those on the perfect crystal, and any on an element, but not those behind its hull of competing phases."]}}